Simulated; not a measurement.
{"material": "amorphous Ti₀.₇Sc₀.₃O₁.₁₃N₀.₄₈ on GaN", "family": "amorphous insulators on GaN and silicon carbide", "design": {"channel": "GaN", "host": "Ti", "guest": "Sc", "share": 0.3, "nitrogen": 0.3}, "what": "one cell of amorphous Ti₀.₇Sc₀.₃O₁.₁₃N₀.₄₈", "formula": "Sc12Ti29N20O46", "method": "Quenched from the melt with the learned potential PET-MAD, which also gave the vibrations, and relaxed with its cell in r²SCAN (our DFT code). The gap with vibrations is from one snapshot, so its difference from the gap at rest is noisy. A gap is at Γ. It passes over one filled level for every 20 anions, and up to as many empty ones that are spread over fewer than ten atoms. The optical permittivity is from r²SCAN in VASP.", "check_against_measurements": {"summary": "Barriers for holes were compared with 18 photoemission values from three groups, mostly of simple oxides on GaN. A change of insulator within one group's values was 0.63 eV off, against 1.03 eV for predicting no change, but among the metal oxides alone it was hardly better than predicting no change. Barriers for electrons failed the same check (1.6 eV off, no better than no change), and oxynitrides, the interface's own dipole and the other properties are unchecked.", "properties": {"barrier for holes": {"bar": "missed, with an error in a change of 0.63 eV, where 0.5 was allowed and predicting no change gives 1.03", "least_change_taken_as_resolved": "0.65 eV"}}, "failed": {"barrier for electrons": "an error in a change of 1.63 eV, against a bar of 0.50 and 1.60 for predicting no change"}}, "known_limit": "Against 12 measured cases on GaN and SiC, ten of this method's conduction edges were within about 0.8 eV, as often high as low. MgO's was about 3 eV too low, and that of an oxide of Al and Ti 1.5 eV too high. So a change in the barrier for electrons between insulators was no better than predicting none.", "caveats": ["By our own rule, a cell is partly crystallised if its cations' strongest Bragg peak is over half a perfect crystal's. Glassy ones have 0.15 to 0.4 of it, and some lie between.", "The hybrid's gaps of these glasses can miss those of real films by about 2 eV either way. Silica's is 9.9 eV against a measured 8.9 (Afanas'ev and Stesmans, 2000), and MgO's barriers on GaN are 2.3 eV for holes and 0.1 for electrons, against a measured 1.2 and 2.8 (Supardan and colleagues, 2019)."], "quench_ps": 14.1, "partly_crystallised": false, "gap_ev": {"r2scan": 2.368, "hse06": 3.326, "dielectric_dependent_pbe0": 3.328, "dielectric_dependent_pbe0_with_vibrations": 3.241}, "cations": {"Sc": {"anions_around": 6.5, "median_bond_angstrom": 2.152}, "Ti": {"anions_around": 5.621, "median_bond_angstrom": 1.979}}, "largest_force_left_ev_angstrom": 0.022, "structure_from_learned_potential": {"lattice_angstrom": [[10.856, 0.0, 0.0], [0.0, 10.856, 0.0], [0.0, 0.0, 10.856]], "sites_fractional": [["O", 0.9353, 0.0471, 0.8659], ["O", 0.0431, 0.2542, 0.7887], ["N", 0.4618, 0.1349, 0.5989], ["O", 0.6658, 0.3757, 0.1184], ["N", 0.9792, 0.9535, 0.4235], ["N", 0.183, 0.7524, 0.4361], ["Ti", 0.6812, 0.3712, 0.9588], ["Ti", 0.7273, 0.4199, 0.3907], ["Ti", 0.1005, 0.8565, 0.5532], ["O", 0.7222, 0.9044, 0.9304], ["Ti", 0.1934, 0.5772, 0.2907], ["O", 0.4402, 0.2796, 0.158], ["N", 0.7491, 0.8832, 0.6688], ["Ti", 0.4289, 0.5318, 0.7617], ["Ti", 0.1082, 0.2848, 0.1622], ["O", 0.395, 0.646, 0.6044], ["Sc", 0.521, 0.2634, 0.737], ["Ti", 0.2918, 0.1124, 0.5383], ["O", 0.3554, 0.2702, 0.8219], ["O", 0.4971, 0.8783, 0.5613], ["Sc", 0.3649, 0.8133, 0.6847], ["Sc", 0.7131, 0.702, 0.2915], ["Ti", 0.2438, 0.8566, 0.3137], ["O", 0.1402, 0.9166, 0.1976], ["N", 0.7503, 0.824, 0.4346], ["N", 0.5538, 0.3825, 0.3697], ["Ti", 0.46, 0.7726, 0.1962], ["O", 0.9834, 0.9424, 0.6728], ["O", 0.3033, 0.7022, 0.2251], ["N", 0.8036, 0.5274, 0.2742], ["Sc", 0.2226, 0.59, 0.5564], ["O", 0.4123, 0.0774, 0.0265], ["O", 0.6732, 0.0497, 0.5052], ["O", 0.8913, 0.1504, 0.5744], ["Ti", 0.5492, 0.2126, 0.4646], ["N", 0.3603, 0.2351, 0.404], ["Sc", 0.9515, 0.5706, 0.4136], ["N", 0.4746, 0.9654, 0.811], ["O", 0.1567, 0.7231, 0.6704], ["Sc", 0.3601, 0.0968, 0.2574], ["N", 0.0323, 0.2046, 0.2984], ["O", 0.3458, 0.5171, 0.9228], ["O", 0.986, 0.2287, 0.0488], ["Ti", 0.9112, 0.2328, 0.4182], ["Ti", 0.7962, 0.2321, 0.6979], ["Sc", 0.6589, 0.6441, 0.9108], ["Sc", 0.9515, 0.3805, 0.9049], ["N", 0.2184, 0.9682, 0.6238], ["O", 0.8011, 0.2583, 0.9072], ["O", 0.7306, 0.6382, 0.7351], ["Ti", 0.6919, 0.4748, 0.675], ["O", 0.3903, 0.8483, 0.0448], ["Ti", 0.8605, 0.8996, 0.8046], ["Ti", 0.3626, 0.2395, 0.0059], ["O", 0.2055, 0.3218, 0.9682], ["O", 0.5468, 0.1058, 0.3196], ["O", 0.9382, 0.7669, 0.8572], ["O", 0.3382, 0.5179, 0.397], ["N", 0.5917, 0.4641, 0.8354], ["O", 0.1978, 0.0514, 0.8665], ["O", 0.6961, 0.096, 0.0659], ["O", 0.0948, 0.497, 0.8509], ["Ti", 0.8913, 0.5714, 0.1323], ["Sc", 0.1032, 0.6945, 0.8436], ["O", 0.5351, 0.6834, 0.3303], ["O", 0.1856, 0.6609, 0.0114], ["O", 0.2351, 0.0294, 0.3866], ["O", 0.2654, 0.4606, 0.6885], ["Ti", 0.1872, 0.495, 0.0176], ["O", 0.2689, 0.8091, 0.8537], ["Sc", 0.5785, 0.9235, 0.3897], ["Ti", 0.1991, 0.3355, 0.7809], ["N", 0.228, 0.4356, 0.1916], ["O", 0.935, 0.6943, 0.5546], ["Ti", 0.0249, 0.0164, 0.2706], ["O", 0.5468, 0.2388, 0.936], ["N", 0.8147, 0.7245, 0.1159], ["O", 0.6347, 0.8647, 0.2082], ["O", 0.8984, 0.3915, 0.4611], ["Ti", 0.5947, 0.061, 0.9151], ["O", 0.8035, 0.5082, 0.9734], ["N", 0.6761, 0.2952, 0.5951], ["Ti", 0.8763, 0.1133, 0.0117], ["N", 0.4772, 0.69, 0.8183], ["Ti", 0.3377, 0.9564, 0.9184], ["O", 0.2317, 0.1754, 0.1386], ["O", 0.7612, 0.2414, 0.3371], ["O", 0.5262, 0.6625, 0.0559], ["O", 0.0198, 0.451, 0.073], ["O", 0.0302, 0.6194, 0.245], ["Ti", 0.8325, 0.9643, 0.525], ["Ti", 0.3844, 0.3704, 0.3076], ["Ti", 0.7674, 0.8881, 0.1005], ["Sc", 0.5019, 0.5607, 0.4726], ["O", 0.8379, 0.4011, 0.7315], ["Sc", 0.6277, 0.2186, 0.192], ["N", 0.4108, 0.9079, 0.2877], ["Ti", 0.3804, 0.6911, 0.96], ["O", 0.5063, 0.4414, 0.6299], ["N", 0.9005, 0.9952, 0.1417], ["O", 0.1152, 0.504, 0.434], ["Ti", 0.0985, 0.077, 0.7388], ["Ti", 0.7726, 0.7173, 0.5792], ["O", 0.1947, 0.2063, 0.6413], ["Ti", 0.5849, 0.9909, 0.6578], ["N", 0.6672, 0.1156, 0.7696], ["N", 0.703, 0.5611, 0.5049]]}, "structure_after_r2scan": {"lattice_angstrom": [[10.817, 0.06, -0.092], [0.06, 10.898, 0.108], [-0.092, 0.108, 10.866]], "sites_fractional": [["O", 0.9283, 0.0522, 0.8608], ["O", 0.0424, 0.2589, 0.7869], ["N", 0.4626, 0.1372, 0.5992], ["O", 0.6677, 0.3716, 0.1231], ["N", 0.9758, 0.9666, 0.4258], ["N", 0.1822, 0.7579, 0.4394], ["Ti", 0.6801, 0.3725, 0.9633], ["Ti", 0.7314, 0.4173, 0.3909], ["Ti", 0.0999, 0.8613, 0.5524], ["O", 0.7222, 0.9067, 0.9312], ["Ti", 0.1959, 0.5727, 0.2873], ["O", 0.442, 0.2736, 0.1596], ["N", 0.7499, 0.8826, 0.6705], ["Ti", 0.4299, 0.534, 0.7612], ["Ti", 0.107, 0.2859, 0.1594], ["O", 0.3966, 0.6468, 0.6012], ["Sc", 0.5198, 0.2675, 0.7384], ["Ti", 0.2923, 0.1153, 0.5363], ["O", 0.3526, 0.257, 0.8181], ["O", 0.494, 0.8825, 0.5619], ["Sc", 0.3635, 0.8136, 0.6809], ["Sc", 0.7138, 0.7012, 0.295], ["Ti", 0.244, 0.8559, 0.3131], ["O", 0.137, 0.9187, 0.1993], ["N", 0.7498, 0.826, 0.4379], ["N", 0.5571, 0.3783, 0.3716], ["Ti", 0.4583, 0.7739, 0.1953], ["O", 0.9863, 0.9372, 0.6764], ["O", 0.3021, 0.7036, 0.228], ["N", 0.8036, 0.5261, 0.2751], ["Sc", 0.2225, 0.5935, 0.5563], ["O", 0.414, 0.0762, 0.0191], ["O", 0.6718, 0.0518, 0.5068], ["O", 0.8932, 0.1494, 0.5837], ["Ti", 0.5528, 0.2105, 0.4663], ["N", 0.3588, 0.2361, 0.4024], ["Sc", 0.954, 0.5654, 0.4143], ["N", 0.4741, 0.9641, 0.8089], ["O", 0.1589, 0.7248, 0.6696], ["Sc", 0.3587, 0.0977, 0.2567], ["N", 0.0315, 0.2063, 0.2955], ["O", 0.3478, 0.5185, 0.921], ["O", 0.9902, 0.2261, 0.0422], ["Ti", 0.917, 0.2273, 0.4229], ["Ti", 0.7988, 0.2306, 0.7039], ["Sc", 0.658, 0.6424, 0.9093], ["Sc", 0.9518, 0.3834, 0.904], ["N", 0.217, 0.9713, 0.6231], ["O", 0.7987, 0.261, 0.9099], ["O", 0.7268, 0.6366, 0.7333], ["Ti", 0.692, 0.4738, 0.6734], ["O", 0.389, 0.8477, 0.0418], ["Ti", 0.8602, 0.9002, 0.8072], ["Ti", 0.3639, 0.2384, 0.0041], ["O", 0.2089, 0.3247, 0.9629], ["O", 0.5461, 0.1044, 0.3221], ["O", 0.9367, 0.7656, 0.8623], ["O", 0.341, 0.515, 0.3936], ["N", 0.5902, 0.4648, 0.836], ["O", 0.1907, 0.0489, 0.8652], ["O", 0.6938, 0.0937, 0.0661], ["O", 0.0911, 0.5043, 0.8529], ["Ti", 0.8906, 0.5713, 0.1336], ["Sc", 0.1039, 0.6985, 0.8422], ["O", 0.5356, 0.6847, 0.3315], ["O", 0.1905, 0.661, 0.0116], ["O", 0.239, 0.0285, 0.3862], ["O", 0.2662, 0.4617, 0.6915], ["Ti", 0.188, 0.4965, 0.0123], ["O", 0.2696, 0.8099, 0.8509], ["Sc", 0.576, 0.9226, 0.3917], ["Ti", 0.1992, 0.3317, 0.7773], ["N", 0.2293, 0.4353, 0.1889], ["O", 0.9351, 0.6876, 0.5533], ["Ti", 0.0227, 0.0197, 0.2702], ["O", 0.5461, 0.2431, 0.9376], ["N", 0.8148, 0.7251, 0.1188], ["O", 0.6359, 0.8636, 0.2108], ["O", 0.9035, 0.3862, 0.4618], ["Ti", 0.5912, 0.0623, 0.9178], ["O", 0.8008, 0.5091, 0.976], ["N", 0.6785, 0.2943, 0.5975], ["Ti", 0.8763, 0.1152, 0.0083], ["N", 0.4774, 0.69, 0.8174], ["Ti", 0.3347, 0.9559, 0.9142], ["O", 0.2322, 0.1763, 0.135], ["O", 0.7643, 0.2377, 0.3425], ["O", 0.528, 0.6633, 0.0562], ["O", 0.0203, 0.448, 0.073], ["O", 0.0295, 0.6157, 0.245], ["Ti", 0.8249, 0.9633, 0.5263], ["Ti", 0.3885, 0.369, 0.3059], ["Ti", 0.7652, 0.8892, 0.1019], ["Sc", 0.5015, 0.5604, 0.4714], ["O", 0.8374, 0.4012, 0.7336], ["Sc", 0.631, 0.2133, 0.1956], ["N", 0.4109, 0.909, 0.2819], ["Ti", 0.3824, 0.6903, 0.9591], ["O", 0.5086, 0.4425, 0.63], ["N", 0.8977, 0.9971, 0.1416], ["O", 0.1205, 0.5035, 0.434], ["Ti", 0.0955, 0.0765, 0.7328], ["Ti", 0.7745, 0.7143, 0.5814], ["O", 0.1902, 0.2057, 0.6358], ["Ti", 0.5799, 0.9933, 0.6626], ["N", 0.6638, 0.1167, 0.7728], ["N", 0.7066, 0.5598, 0.5033]]}, "run_times": ["r²SCAN and HSE06 on the channel's crystal in our DFT code (4 atoms): 11 s on 16 vCPUs (Intel Xeon).", "melt, quench and vibrations of the glass with PET-MAD, 6 runs (107 atoms): 2,523 to 2,847 s each on 4 vCPUs (AMD EPYC).", "r²SCAN relaxation of the glass in our DFT code, 6 runs (107 atoms): 175 to 436 s each on 16 vCPUs (AMD EPYC).", "levels of the glass in our DFT code, once with HSE06 and twice with dielectric-dependent PBE0, 6 runs (107 atoms): 275 to 639 s each on 16 vCPUs (AMD EPYC, Intel Xeon).", "melt and quench of the insulator on the channel with PET-MAD, 10 runs (288 atoms): 622 to 2,831 s each on 16 vCPUs (AMD EPYC, Intel Xeon).", "r²SCAN relaxation of the stack in our DFT code, 10 runs (378 atoms): 328 to 604 s each on 16 vCPUs (AMD EPYC)."]}